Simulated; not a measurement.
{"formula": "La2NiPd", "space_group": "Amm2", "property": "relaxed structure and formation energy", "method": {"name": "r²SCAN", "program": "dft", "known_error": "On alloys and other crystals with few anions or none in our tests, it missed measured formation enthalpies by 0.05 eV per atom and volumes by 1.5% on average. Its competing phases and elements may have used any of our builds. Put on one zero, their energies agreed within 0.13 meV per atom in nine of ten, but about one magnetic run in fifty ended in another state."}, "notes": ["A learned potential took the relaxation's first steps, and DFT finished it. No distortion of lower symmetry was looked for, except any that an order of spins or orbitals brings, so the crystal may be unstable against one.", "The hull is built from a list of measured and predicted phases of these elements, in the same method. Most of those were relaxed by a learned potential and then loosely by DFT, which in a few left the potential's cell as it was.", "In our tests the cohesive energies of 22 transition metals missed by 0.4 eV per atom on average, and a compound carries its elements' errors in proportion.", "The states at the Fermi level are averaged over about 0.1 eV.", "A label such as La1 counts that element's sites, in the structure's order.", "The formation energy is relative to double hcp La, ferromagnetic fcc Ni and fcc Pd (ferromagnetic in r²SCAN, unlike the real metal; the moments lower that metal by about 10 meV per Pd atom)."], "values": {"formation_energy_eV_per_atom": -0.535, "energy_above_hull_meV_per_atom": 19, "cohesive_energy_eV_per_atom": 4.69, "band_gap_eV": 0.0, "states_at_fermi_level_per_eV_per_atom": 0.74, "unenhanced_sommerfeld_coefficient_mJ_per_K2_per_mol_of_atoms": 1.75, "density_g_per_cm3": 7.58, "volume_Å3_per_atom": 24.26, "magnetic_order": "none", "dimensions_of_bonding": 3, "is_polar": true, "nearest_neighbours_Å": {"Ni–Pd": 2.89, "La–Ni": 3.05, "La–Pd": 3.05}, "neighbours": {"La1": "4 Pd at 3.05 Å, 3 Ni (1 at 3.06 and 2 at 3.10 Å) and 8 La (2 at 3.72, 4 at 3.91 and 2 at 3.92 Å)", "La2": "4 Ni at 3.05 Å, 3 Pd (2 at 3.06 and 1 at 3.11 Å) and 8 La (2 at 3.72, 4 at 3.91 and 2 at 3.92 Å)", "Ni": "2 Pd at 2.89 Å and 7 La (4 at 3.05, 1 at 3.06 and 2 at 3.10 Å)", "Pd": "2 Ni at 2.89 Å and 7 La (4 at 3.05, 2 at 3.06 and 1 at 3.11 Å)"}, "shortest_distances_of_other_pairs_Å": {"Ni–Ni": 3.92, "Pd–Pd": 3.92}, "lowest_mixture_of_other_formulas": [{"formula": "LaNi", "space_group": "Cmcm", "share_of_atoms": 0.5, "formation_energy_eV_per_atom": -0.264, "structure_is_from": "the Materials Project"}, {"formula": "LaPd", "space_group": "Cmcm", "share_of_atoms": 0.5, "formation_energy_eV_per_atom": -0.844, "structure_is_from": "the Materials Project"}], "energy_above_that_mixture_meV_per_atom": 19}, "structure": {"cell": {"a": 4.526, "b": 3.924, "c": 10.927}, "sites": [["La", "2a", 0, 0, 0], ["La", "2b", 0.5, 0, 0.27], ["Ni", "2a", 0, 0, 0.7196], ["Pd", "2b", 0.5, 0, 0.5548]], "relaxed_in": "r²SCAN", "before_relaxation": {"source": "a calculated one from the Open Quantum Materials Database", "space_group": "Amm2", "cell": {"a": 4.541, "b": 3.923, "c": 10.937}, "sites": [["La", "2a", 0, 0, 0], ["La", "2b", 0.5, 0, 0.2705], ["Ni", "2a", 0, 0, 0.7208], ["Pd", "2b", 0.5, 0, 0.5539]]}}, "notes_on_the_results": {"notes": ["Learned potentials relaxed some other structures of this formula and put them higher, and DFT didn't calculate them. The nearest is in space group Fm-3m, and is estimated to lie about 95 meV per atom higher.", "The relaxed crystal is itself among the listed phases, one from OQMD.", "No lower state came from starting with parallel or opposed spins."]}, "run_times": {"relaxation_and_ground_state": ["The learned potential PET-OMat, first guess at the structure, which DFT may not use (4 atoms): 13 s on 4 vCPUs (Intel Xeon).", "r²SCAN single point, 9 runs: from 8 s (4 atoms, 320 k-points, light settings) to 39 s (8 atoms, 160 k-points, spin-polarised, light settings) on 4 vCPUs, summing to 2.9 min.", "r²SCAN single point, 2 runs (8 atoms, 192 k-points, spin-polarised, light settings): 16 s each on 16 vCPUs (AMD EPYC).", "r²SCAN relaxation (4 atoms, 420 k-points, 6 steps): 22 s on 4 vCPUs (AMD EPYC).", "r²SCAN relaxation (4 atoms, 2,160 k-points, 6 steps): 19 s on 16 vCPUs (AMD EPYC).", "r²SCAN single point with band energies (4 atoms, 480 k-points, bands at 358 k-points): 28 s on 4 vCPUs (AMD EPYC).", "Together these used 29 vCPU-minutes."]}}